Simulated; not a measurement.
{"formula": "Cs3SrMg2H9", "space_group": "P-3m1", "property": "refractive index and optical absorption", "method": {"name": "r²SCAN by independent particles, moved to HSE06's gap, without excitons, local fields, phonons or spin–orbit coupling", "program": "dft", "known_error": "In our tests on 54 crystals with direct gaps over 1.2 eV, it missed the refractive index measured below the gap by 3% on average, while Abbe numbers were about a quarter too high, and absorption near the edge was often only half the measured."}, "notes": ["The onsets share the error of HSE06's gap. In our tests on 150 semiconductors to which it gave 1 to 4 eV, HSE06 missed the measured gap by 0.3 eV on average, and was up to about 1 eV too narrow in ionic ones.", "The remaining notes are on the crystal's structure and ground state.", "The gap in r²SCAN is typically 20 to 30% too narrow, by our tests."], "structure": {"cell": {"a": 6.235, "c": 7.659}, "sites": [["Cs", "1a", 0, 0, 0], ["Cs", "2d", "1/3", "2/3", 0.3246], ["Sr", "1b", 0, 0, 0.5], ["Mg", "2d", "1/3", "2/3", 0.8388], ["H", "3e", 0.5, 0, 0], ["H", "6i", 0.1826, 0.8174, 0.6886]], "relaxed_in": "r²SCAN", "starting_structure": "a calculated one from the Alexandria database"}, "values": {"refractive_index_at_long_wavelengths": 1.86, "electronic_permittivity": 3.47, "refractive_index_at_589_nm": 1.92, "birefringence_at_long_wavelengths": 0.002, "birefringence_at_589_nm": 0.004, "abbe_number": 21, "onset_of_direct_absorption_at_1_per_μm_eV": 4.13, "onset_above_band_gap_eV": 0.22, "onset_of_direct_absorption_at_10_per_μm_eV": 4.78, "direct_absorption_at_589_nm_per_μm": 0, "efficiency_of_an_ideal_solar_cell_0.5_μm_thick_by_direct_absorption_percent": 0.0}, "ground_state": {"method": "r²SCAN", "program": "dft", "energy_above_hull_meV_per_atom": 47, "magnetic_order": "none"}, "notes_on_the_results": {"notes": ["Every transition is moved up by 0.40 eV, which makes the least direct gap 3.97 eV, as in HSE06. The band gap in HSE06 is 3.91 eV, and without phonons nothing is absorbed between the two.", "The transition across r²SCAN's least direct gap, at A, is weak: its Kane energy 2|p|²/m is 0.66 eV, as a mean over polarisations (0.99 across c and 0.00 along c). That is summed over the 2 transitions within about 0.03 eV of the lowest. The first transition at that point whose mean Kane energy is 1 eV or more lies 1.38 eV higher.", "Some polarisation reaches 1 per μm at 4.09 eV, and at 4.66 eV all of them do, a spread of 0.58 eV. By axis, it is first reached at 4.09 eV across c and 4.66 eV along c.", "Up to 11 eV, the mean ε₂, smoothed by 0.1 eV, has a peak of 6.1 at 6.4 eV."]}, "run_times": {"this_property": ["HSE06 single point with band energies (15 atoms, 18 k-points, bands at 3 k-points): 6 s on 16 vCPUs (AMD EPYC).", "r²SCAN single point with independent-particle optics (15 atoms, 100 k-points, 91 bands, k·p interpolation between the k-points): 55 s on 4 vCPUs (Intel Xeon).", "r²SCAN single point with independent-particle optics (15 atoms, 100 k-points, 1 k-point for the optics, 34 empty bands): 15 s on 4 vCPUs (Intel Xeon).", "Together these used 6.3 vCPU-minutes."]}}